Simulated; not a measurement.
{"formula": "RbCaZnBr5", "space_group": "C2/c", "property": "effective masses", "method": {"name": "r²SCAN+rVV10 without spin–orbit coupling or phonons, as the bare bands' conductivity masses, averaged over each edge's carriers at 300 K", "program": "The DFT code and BoltzTraP2 26.3.1", "known_error": "In our tests against HSE06 with spin–orbit coupling, r²SCAN's mean masses were 8% off for the electrons of 12 semiconductors and 13% off for the holes of nine, which were mostly too light."}, "notes": ["A carrier's mass is the harmonic mean over directions.", "The distance to the next band is the least at one k-point, among the states within 0.1 eV of the edge.", "The remaining notes are on the crystal's structure and ground state.", "The gap of a halide in r²SCAN+rVV10 is typically 25 to 35% too narrow, by our tests."], "structure": {"cell": {"a": 9.369, "b": 12.492, "c": 10.073, "beta": 113.22}, "sites": [["Rb", "4e", 0, 0.3534, 0.25], ["Ca", "4a", 0, 0, 0], ["Zn", "4e", 0, 0.6854, 0.25], ["Br", "4e", 0, 0.0893, 0.25], ["Br", "8f", 0.1208, 0.2106, 0.6219], ["Br", "8f", 0.1809, 0.4248, 0.942]], "relaxed_in": "r²SCAN+rVV10", "starting_structure": "a calculated one from the Alexandria database"}, "values": {"electron_mass_mₑ": 0.42, "electron_masses_by_direction_mₑ": {"along b": 0.4, "along [101]": 0.4, "at 3° from [10−1]": 0.46}, "electron_density_of_states_mass_mₑ": 0.41, "effective_density_of_conduction_states_at_300_K_per_cm3": 6.6e+18, "conduction_bottom_at": "Γ", "distance_to_the_next_conduction_band_eV": 0.72, "hole_mass_mₑ": 2.8, "hole_masses_by_direction_mₑ": {"along [101]": 1.6, "along b": 4.2, "at 6° from [10−1]": 4.7}, "hole_density_of_states_mass_mₑ": 2.7, "effective_density_of_valence_states_at_300_K_per_cm3": 1.1e+20, "valence_top_at": "Γ", "distance_to_the_next_valence_band_eV": 0.02}, "ground_state": {"method": "r²SCAN+rVV10", "program": "dft", "energy_above_hull_meV_per_atom": 25, "magnetic_order": "none"}, "run_times": {"this_property": ["r²SCAN+rVV10 single point with band energies, 6 runs (16 atoms, 3×3×3 k-mesh): from 6 s (bands at 52 k-points) to 29 s (bands at 320 k-points) on 16 vCPUs, summing to 96 s.", "BoltzTraP2, band interpolation and Boltzmann transport (16 atoms, 10 bands, 442 irreducible k-points): 9 s on 4 vCPUs (AMD EPYC).", "Together these used 26 vCPU-minutes."]}}